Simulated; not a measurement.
{"formula": "CaRuVO6", "space_group": "P-31c", "property": "band gap and magnetic moments under pressure", "method": {"name": "r²SCAN, from cells of slightly less and more volume with the shape and atoms relaxed, at 0 K", "program": "dft", "known_error": "In our tests of r²SCAN on nine mostly stiff crystals without moments, the gap's dE/d ln V was on average 1.0 eV from the measured one and its dE/dP 7 meV per GPa, though a soft crystal's error per GPa can be many times that, and those tests say nothing of a magnet's slopes."}, "notes": ["The remaining notes are on the crystal's structure and ground state.", "A non-collinear magnetic order, of which none was calculated, may be lower.", "r²SCAN can choose the wrong magnetic order, or give one to a crystal that really has none."], "caution": "Some of these results are doubtful; see the notes after them.", "structure": {"cell": {"a": 5.047, "c": 9.973}, "sites": [["Ca", "2b", 0, 0, 0], ["Ru", "2c", "1/3", "2/3", 0.25], ["V", "2d", "2/3", "1/3", 0.25], ["O", "12i", 0.0096, 0.3773, 0.6453]], "relaxed_in": "r²SCAN", "starting_structure": "a calculated one from the Alexandria database"}, "values": {"gap_slope_with_pressure_meV_per_GPa": -0.9, "gap_slope_with_log_volume_eV": 0.09, "least_direct_gap_slope_with_log_volume_eV": 0.17, "log_moment_slope_with_log_volume": 0.07, "hydrostatic_bulk_modulus_GPa": 105}, "ground_state": {"method": "r²SCAN", "program": "dft", "energy_above_hull_meV_per_atom": 67, "band_gap_eV": 1.17, "magnetic_order": "antiferromagnetic"}, "notes_on_the_results": {"notes": ["With 2% less and more volume (steps of 0.02 in ln V), and the shape and atoms relaxed, in the same magnetic order, the pressure changes by +2.20 and −2.01 GPa, which is a bulk modulus of 105 GPa. Each 1% of volume changes a by 0.15% and c by 0.71%.", "The r²SCAN gap changes by −3 meV when squeezed and by +1 meV when stretched, so dE/d ln V is 0.09 eV and dE/dP is −0.9 meV per GPa. The two sides differ, so that slope is rough.", "The least direct gap changes by −4 meV when squeezed and by +2 meV when stretched, so its dE/d ln V is 0.17 eV and its dE/dP is −1.6 meV per GPa.", "The integral of the spin density's size, which is 0.32 μB per atom, changes by −0.15% when squeezed and by +0.14% when stretched, so d ln m/d ln V is 0.07.", "A small strain leads to a lower energy, so the structure may be unstable, and these results are for it with its symmetry kept.", "A slope of under 1 eV in the volume is within the method's error, so even its sign is unsure.", "The remaining notes are on the crystal's structure and ground state.", "Without a U, the gap in r²SCAN of a compound with moments on an open d shell can be several times too narrow.", "The ground state leaves out spin–orbit coupling, which is strong on Ru, and can change or remove the moments, and with them the order and any gap."]}, "run_times": {"this_property": ["r²SCAN relaxation in a fixed cell, 7 runs (36 atoms, 90 k-points, spin-polarised): from 38 s (3 steps) to 80 s (5 steps) on 16 vCPUs, summing to 7.1 min.", "r²SCAN single point with band energies, 3 runs (36 atoms, 90 k-points, bands at 65 k-points, spin-polarised): 52 to 61 s each on 16 vCPUs (AMD EPYC), summing to 2.8 min.", "Together these used 2.6 vCPU-hours."]}}